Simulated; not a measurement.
{"formula": "RbLiZnO2", "space_group": "I-4m2", "property": "elastic stiffness", "method": {"name": "r²SCAN, from the stresses under strains of about 1% with the atoms relaxed, at 0 K", "program": "dft", "known_error": "In our tests of r²SCAN on semiconductors and insulators without moments, the bulk modulus was typically 6% from the measured one (167 crystals), and the shear modulus 4%, mostly too high (57)."}, "notes": ["The constants are the independent ones, in Voigt's notation, with x along a and y in the plane of a and b.", "The first three moduli are a polycrystal's, as Hill's means of Reuss's and Voigt's bounds, and they give the sound speeds and the Debye temperature. The hydrostatic bulk modulus is a single crystal's, in the limit of zero pressure. The minimum conductivity is Cahill's estimate of what vibrations alone would carry in the same solid fully disordered, at high temperature, and isn't the crystal's.", "An elastically stable crystal can still have unstable vibrations.", "The remaining notes are on the crystal's structure and ground state.", "The gap in r²SCAN is typically 20 to 30% too narrow, by our tests."], "caution": "Some of these results are doubtful; see the notes after them.", "structure": {"cell": {"a": 3.488, "c": 11.495}, "sites": [["Rb", "2a", 0, 0, 0], ["Li", "2c", 0, 0.5, 0.25], ["Zn", "2d", 0, 0.5, 0.75], ["O", "4e", 0, 0, 0.3322]], "relaxed_in": "r²SCAN", "starting_structure": "a calculated one, made by putting other elements into a structure from the Materials Project or the Crystallography Open Database and relaxing it with the learned potential PET-OMat"}, "values": {"bulk_modulus_GPa": 56.2, "shear_modulus_GPa": 26.5, "young_modulus_GPa": 68.7, "poisson_ratio": 0.3, "elastically_stable": true, "elastic_constants_GPa": {"C11": 141, "C12": 19.1, "C13": 25.7, "C33": 90.4, "C44": 9.8, "C66": 50.1}, "density_g_per_cm3": 4.51, "hydrostatic_bulk_modulus_GPa": 55.3, "bulk_modulus_bounds_GPa": [55.3, 57.1], "shear_modulus_bounds_GPa": [18.9, 34.1], "universal_anisotropy_index": 4.1, "bulk_over_shear_modulus": 2.12, "young_moduli_along_x_y_z_GPa": [133, 133, 82.2], "linear_compressibilities_along_x_y_z_per_TPa": [4.91, 4.91, 8.27], "longitudinal_sound_speed_km_per_s": 4.51, "transverse_sound_speed_km_per_s": 2.42, "mean_sound_speed_km_per_s": 2.71, "debye_temperature_K": 334, "minimum_lattice_thermal_conductivity_W_per_m_K": 0.9}, "ground_state": {"method": "r²SCAN", "program": "dft", "energy_above_hull_meV_per_atom": 0, "magnetic_order": "none"}, "notes_on_the_results": {"notes": ["The crystal is so anisotropic that its polycrystal's shear modulus, and what follows from that, is only a rough guide."]}, "run_times": {"this_property": ["r²SCAN relaxation in a fixed cell for the elastic constants, 5 runs (5 atoms, 243 k-points): from 6 s (2 steps) to 26 s (4 steps) on 4 vCPUs (Intel Xeon), summing to 85 s."]}}